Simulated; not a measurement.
{"formula": "K2H2Se", "space_group": "C2/c", "property": "band gap", "method": {"name": "HSE06, without phonons or spin–orbit coupling, but for the values that name the coupling", "program": "dft", "known_error": "In our tests on crystals other than halides to which it gave 4 to 6 eV, HSE06 missed 14 measured band gaps by 0.4 eV on average, nearly always too narrow, and 28 edges of absorption by as much, either way."}, "notes": ["HSE06's band edges were sought on its k-mesh, at points where the ground state's bands lie at or near their edges, and where its own levels pointed to a narrower gap. So a place that symmetry doesn't fix is usually taken from those bands, and is only rough.", "Coordinates of k are in the reciprocal axes of the conventional cell."], "values": {"band_gap_eV": 4.49, "gap_type": "indirect", "valence_top_at": "near k = (0.79, 0.24, −0.25)", "conduction_bottom_at": "zone-boundary point k = (1, 0, 0)", "least_direct_gap_eV": 4.56, "least_direct_gap_at": "zone-boundary point k = (1, 0, 0)", "band_gap_with_spin_orbit_eV": 4.47}, "structure": {"cell": {"a": 9.573, "b": 5.412, "c": 9.428, "beta": 110.88}, "sites": [["K", "8f", 0.1267, 0.2337, 0.127], ["H", "8f", 0.2216, 0.2986, 0.4805], ["Se", "4e", 0, 0.7276, 0.25]], "relaxed_in": "r²SCAN", "starting_structure": "a calculated one from the Alexandria database"}, "ground_state": {"method": "r²SCAN", "program": "dft", "energy_above_hull_meV_per_atom": 0, "band_gap_eV": 4.02, "magnetic_order": "none"}, "notes_on_the_results": {"notes": ["The gap with spin–orbit coupling is HSE06's, less the 0.02 eV that the coupling takes from the gap in r²SCAN on this structure."]}, "run_times": {"this_property": ["HSE06 single point with band energies (10 atoms, 24 k-points, bands at 7 k-points): 11 s on 16 vCPUs (AMD EPYC).", "r²SCAN+SOC single point with band energies (10 atoms, 50 k-points, with a search for the band edges over many further k-points): 9 s on 16 vCPUs (AMD EPYC).", "Together these used 5.3 vCPU-minutes.", "Of these, the runs added for a study of the band edges with spin–orbit coupling (methods run: r²SCAN+SOC) used 2.4 vCPU-minutes.", "A calculation may also rest on runs that weren't added for it."]}}